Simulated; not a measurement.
{"formula": "CaCuIrO5", "space_group": "P1", "property": "relaxed structure and formation energy", "method": {"name": "r²SCAN", "program": "our DFT code", "known_error": "On oxides and halides in our tests, it missed measured formation enthalpies by 0.07 eV per atom and volumes by 1% on average. Its competing phases and elements may have used any of our builds. Put on one zero, their energies agreed within 0.13 meV per atom in nine of ten, but about one magnetic run in fifty ended in another state."}, "notes": ["A learned potential took the relaxation's first steps, and DFT finished it. No distortion of lower symmetry was looked for, except any that an order of spins or orbitals brings, so the crystal may be unstable against one.", "The hull is built from a list of measured and predicted phases of these elements, in the same method. Most of those were relaxed by a learned potential and then loosely by DFT, which in a few left the potential's cell as it was.", "In our tests the cohesive energies of 22 transition metals missed by 0.4 eV per atom on average, and a compound carries its elements' errors in proportion.", "The states at the Fermi level are averaged over about 0.1 eV.", "A label such as Ca1 counts that element's sites, in the structure's order.", "The formation energy is relative to fcc Ca, fcc Cu, fcc Ir and O₂ molecules.", "Our list of phases has no other structure of this formula, so none was compared.", "r²SCAN binds monovalent Cu in oxides too weakly against divalent Cu and the metal, by about 0.1 eV for each Cu atom in our test against measurement. So it makes Cu₂O unstable against CuO and Cu, though the real one is stable.", "Without a U, r²SCAN can turn an insulating oxide or halide with moments into a metal.", "The magnetic orders were compared without spin–orbit coupling, which is strong on Ir, and can change which is lowest.", "r²SCAN can give a metal moments that are too large, or that the real one lacks, and can choose the wrong order."], "caution": "Some of these results are doubtful; see the notes after them.", "structure": {"cell": {"a": 5.37, "b": 5.774, "c": 7.181, "alpha": 106.41, "beta": 97.24, "gamma": 111.82}, "sites": [["Ca", "1a", 0, 0, 0], ["Ca", "1a", 0.2986, 0.6308, 0.5906], ["Cu", "1a", 0.3047, 0.6071, 0.0549], ["Cu", "1a", 0.9698, 0.003, 0.5239], ["Ir", "1a", 0.6468, 0.3135, 0.2953], ["Ir", "1a", 0.647, 0.3192, 0.7977], ["O", "1a", 0.0298, 0.5612, 0.8288], ["O", "1a", 0.2718, 0.0811, 0.7643], ["O", "1a", 0.3598, 0.9724, 0.1913], ["O", "1a", 0.3847, 0.4572, 0.2328], ["O", "1a", 0.5317, 0.3552, 0.5455], ["O", "1a", 0.5811, 0.6252, 0.9144], ["O", "1a", 0.7168, 0.01, 0.6814], ["O", "1a", 0.7693, 0.2777, 0.0479], ["O", "1a", 0.9186, 0.183, 0.3624], ["O", "1a", 0.9366, 0.6591, 0.4049]], "relaxed_in": "r²SCAN", "before_relaxation": {"source": "a calculated one from the Alexandria database", "space_group": "C2/c", "cell": {"a": 6.354, "b": 9.402, "c": 7.238, "beta": 111.88}, "sites": [["Ca", "4e", 0, 0.3361, 0.25], ["Cu", "4e", 0, 0.6838, 0.25], ["Ir", "4a", 0, 0, 0], ["O", "4e", 0, 0.0819, 0.25], ["O", "8f", 0.0976, 0.1918, 0.5962], ["O", "8f", 0.1856, 0.4537, 0.9343]]}}, "values": {"formation_energy_eV_per_atom": -1.389, "energy_above_hull_meV_per_atom": 66, "cohesive_energy_eV_per_atom": 4.8, "band_gap_eV": 0.0, "states_at_fermi_level_per_eV_per_atom": 0.31, "unenhanced_sommerfeld_coefficient_mJ_per_K2_per_mol_of_atoms": 0.73, "density_g_per_cm3": 6.52, "volume_Å3_per_atom": 11.97, "magnetic_order": "ferrimagnetic", "kind_of_order_is_decided_in_this_method": false, "net_moment_μB_per_formula_unit": 0.97, "formation_energy_with_spin_orbit_eV_per_atom": -1.403, "band_gap_with_spin_orbit_eV": 0.0, "states_at_fermi_level_with_spin_orbit_per_eV_per_atom": 0.37, "dimensions_of_bonding": 3, "is_polar": true, "nearest_neighbours_Å": {"Cu–O": 1.82, "Ir–O": 1.85, "Ca–O": 2.3}, "neighbours": {"Ca1 and Ca2": "8 O at 2.30 to 2.67 Å", "Cu1": "5 O (4 at 1.82 to 1.95 and 1 at 2.78 Å) [1 more O at 3.09 Å]", "Cu2": "4 O at 1.82 to 2.03 Å [CuO₄, with angles of 92 to 135°]", "Ir1 and Ir2": "6 O at 1.85 to 1.95 Å [IrO₆ octahedron, angles 83 to 98°]", "O1, O2, O4 and O9": "1 Cu at 1.82 to 2.03 Å, 1 Ir at 1.91 to 1.95 Å (Cu–O–Ir 116 to 138°) and 2 Ca at 2.40 to 2.67 Å", "O3 and O10": "1 Ir at 1.85 to 1.88 Å, 1 Cu at 1.86 to 1.95 Å (Ir–O–Cu 136 to 139°) and 1 Ca at 2.30 to 2.31 Å", "O5": "2 Ir at 1.93 and 1.95 Å (136° apart) and 1 Ca at 2.34 Å", "O6 and O7": "1 Cu at 1.88 to 1.89 Å, 1 Ir at 1.91 to 1.94 Å (Cu–O–Ir 121 to 124°) and 2 Ca (1 at 2.32 to 2.33 and 1 at 2.61 to 2.63 Å)", "O8": "2 Ir at 1.94 and 1.95 Å (134° apart), 1 Ca at 2.34 Å and 1 Cu at 2.78 Å"}, "shortest_distances_of_other_pairs_Å": {"Ca–Cu": 3.15, "Cu–Ir": 3.3, "Ca–Ir": 3.34, "Ir–Ir": 3.58, "Ca–Ca": 3.88, "Cu–Cu": 3.98}, "lowest_mixture_of_other_formulas": [{"formula": "Ca2Ir2O7", "space_group": "Fd-3m", "share_of_atoms": 0.412, "formation_energy_eV_per_atom": -1.795, "structure_is_from": "Alexandria"}, {"formula": "CaCu2O4", "space_group": "I4_1/a", "share_of_atoms": 0.35, "formation_energy_eV_per_atom": -1.502, "structure_is_from": "the Materials Project"}, {"formula": "CuIr2O6", "space_group": "P4_2/mnm", "share_of_atoms": 0.225, "formation_energy_eV_per_atom": -0.84, "structure_is_by_analogy": true}, {"formula": "O2", "space_group": "C2/m", "share_of_atoms": 0.013, "formation_energy_eV_per_atom": -0.028, "structure_is_from": "the Materials Project"}], "energy_above_that_mixture_meV_per_atom": 66}, "notes_on_the_results": {"notes": ["The values with spin–orbit coupling rest on a further run, with no atom moved and the spins started along c. All the others leave it out. In our tests on six compounds, our DFT code and VASP differed by 0.01 eV per atom on average in the coupling's effect on the formation energy. The coupling's change in the states at the Fermi level is only rough, above all near a band's edge, since its tetrahedra aren't corrected for the bands' curvature. The states vary steeply with energy near the Fermi level, so their average can be far from the density at that level itself.", "The crystal's relaxation began in space group C2/c with 16 atoms in the primitive cell, and didn't keep that symmetry.", "Through its 8 O, Ca1 shares edges with 3 Ca, 3 Cu and 4 Ir, and corners with 2 Cu and 1 Ir. Through its 8 O, Ca2 shares edges with 3 Ca, 2 Cu and 4 Ir, and corners with 3 Cu and 1 Ir. Through its 5 O, Cu1 shares edges with 3 Ca and 1 Ir, and corners with 2 Ca and 4 Ir. Through its 4 O, Cu2 shares edges with 2 Ca, and corners with 3 Ca and 4 Ir. Through its 6 O, Ir1 shares edges with 4 Ca, and corners with 5 Cu and 2 Ir (Ir–O–Ir 134 to 136°). Through its 6 O, Ir2 shares edges with 4 Ca and 1 Cu, and corners with 2 Ca, 3 Cu and 2 Ir (Ir–O–Ir 134 to 136°).", "The magnetic order is undecided, since the lowest states are too close to rank with confidence.", "Against the structure on which the magnetic orders were first compared, the lowest one's relaxation strains the crystal by up to 6.2% and shifts atoms by up to 0.39 Å."]}, "run_times": {"relaxation_and_ground_state": ["The learned potential PET-MAD, first guess at the structure, which DFT may not use (16 atoms): 16 s on 4 vCPUs (AMD EPYC).", "Our DFT code, r²SCAN single point, 2 runs (16 atoms): 16 s (180 k-points, light settings) and 20 s (48 k-points, spin-polarised) on 4 vCPUs (AMD EPYC).", "Our DFT code, r²SCAN single point, 25 runs (spin-polarised): from 9 s (16 atoms, 180 k-points, light settings) to 5.5 min (32 atoms, 256 k-points) on 16 vCPUs, summing to 34 min.", "Our DFT code, r²SCAN relaxation, 9 runs (spin-polarised): from 23 s (16 atoms, 192 k-points, 2 steps) to 12 min (32 atoms, 120 k-points, 14 steps) on 16 vCPUs, summing to 29 min.", "Our DFT code, r²SCAN relaxation (16 atoms, 192 k-points, spin-polarised, 8 steps): 3.2 min on 16 vCPUs (AMD EPYC).", "Our DFT code, r²SCAN single point with band energies, 3 runs (16 atoms, 480 k-points, spin-polarised): from 98 s (bands at 68 k-points) to 2.9 min (bands at 643 k-points) on 16 vCPUs (AMD EPYC), summing to 6.1 min.", "Our DFT code, r²SCAN single point with density of states (16 atoms, 120 k-points, 960-point k-mesh for the density of states, spin-polarised): 59 s on 16 vCPUs (AMD EPYC).", "Our DFT code, r²SCAN+SOC single point with density of states (16 atoms, 120 k-points, 960-point k-mesh for the density of states): 17 min on 16 vCPUs (AMD EPYC).", "Together these used 24 vCPU-hours."]}}